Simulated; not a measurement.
{"material": "TiS", "space_group": "P-6m2 (187)", "method": "Plane-wave PAW DFT in our DFT code, on a perfect, fully ordered crystal, which may really be disordered, or stable only at another pressure or temperature. The main method, r²SCAN, relaxed it at 0 K within its space group, and searched its primitive cell for a lower electronic or magnetic state. Its Fermi surface is in r²SCAN, PBEsol, LAK (the meta-GGA of Lebeda, Aschebrock and Kümmel) and HSE06, all from that structure and any moments, with no further search. Spin–orbit coupling is left out unless it's named. The interpolated bands were cut into sheets at a row of energies, for a thermal mean at 295 K, and Chambers's formula was summed over the electrons' semiclassical orbits on them, without magnetic breakdown. Except in any section on phonons, the scattering isn't calculated. Every state is assumed to have either the same mean free path λ or the same relaxation time, whose size then cancels from the weak-field Hall coefficient.", "definitions": "The Hall tensor R is that of E = (R B) × J, and is negative for electrons. Its mean is a third of its trace. The Hall density is 1/|eR|, from that mean, and counts the carriers only for a single round pocket. ρλ is the resistivity times an equal path, and its mean is that of the mean conductivity. The Hall mobility is the size of the mean R over the mean resistivity, so in an anisotropic metal it mixes directions. It's left out where the anisotropy is extreme, or puts it above the mobility for every choice of axes. The ballistic conductance is per area of the named plane. x lies along a, y in the plane of a and b, and z at right angles to both.", "tests": "Our tests, as shares of a Hall tensor's largest component (or of 0.5e-10 m³/C, if that is more), for assumed scattering: in the main method, finer meshes and sheets moved about 4,000 metals' tensors at 0 K by a median 0.3%, about one in 100 by over 10%, and the worst by 56%. Our own sum over the triangles stands in for the orbits where the usual sheets failed, where ρλ differs over tenfold between directions, or where the tensors at 0 and 295 K lie very far apart. In PBEsol, VASP with BoltzTraP2 repeated 131 cells of up to 8 atoms within a median 2.5% for equal paths and 5% for equal times, though a tenth were over about 20% off, and the worst 73%. The finer settings moved the mean transverse magnetoresistance at 100 T nm by a median 0.3% of itself and up to 20%, where it's over 0.001%. HSE06's k-mesh is twice as coarse as the others', and neither it nor the phonons' meshes were tested.", "lab_check": "Our Hall coefficients missed their lab check, which was fixed beforehand for equal paths. In 15 nonmagnetic compounds at room temperature, two of them silicides and none an aluminide, the main method's differed from the measured ones by a median 59%, with one sign wrong, and 5 of 14 elements' signs were wrong too. For equal times the compounds' differed by 57%, with no sign wrong. With the phonons' own scattering they differed by 39%, with no sign wrong, in the 14 that gave a value. Most of the measurements are of films or were read off figures, and three doubtful ones were left out. Other studies of three of our worst misses, which we looked for only afterwards, differ from those used by up to tenfold and lie nearer to ours, so these figures may overstate our errors up to twofold.", "doubts": ["Some of these results are doubtful; see the notes after them."], "with_the_phonons'_scattering": {"method": "The linearised Boltzmann equation was solved at 295 K, at each functional's own 0 K lattice and without spin–orbit coupling, with harmonic phonons and their couplings from density-functional perturbation theory. It leaves out thermal expansion, anharmonicity, defects and all other scattering. The mean free path is ρλ over the resistivity, averaged over three axes.", "by_method": {"r²SCAN": {"Hall_coefficient_1e-10_m3_C": {"field along a": 85.0, "field along c": 58.5, "mean": 76.2}, "resistivity_uohm_cm": {"along a": 36.3, "along c": 22.5, "mean": 30.1}, "mean_free_path_nm": 28.5, "Hall_mobility_cm2_V_s": 250.0, "cell_lengths_A": [3.266, 3.266, 3.212]}, "PBEsol": {"Hall_coefficient_1e-10_m3_C": {"field along a": 90.6, "field along c": 44.6, "mean": 75.3}, "resistivity_uohm_cm": {"along a": 33.8, "along c": 18.8, "mean": 26.7}, "mean_free_path_nm": 29.7, "Hall_mobility_cm2_V_s": 280.0, "cell_lengths_A": [3.221, 3.221, 3.185]}, "RPBE": {"Hall_coefficient_1e-10_m3_C": {"field along a": 84.2, "field along c": 51.9, "mean": 73.4}, "resistivity_uohm_cm": {"along a": 39.6, "along c": 23.6, "mean": 32.3}, "mean_free_path_nm": 26.4, "Hall_mobility_cm2_V_s": 230.0, "cell_lengths_A": [3.296, 3.296, 3.242]}}, "the_resistivity's_lab_check": "This method missed its lab check. At room temperature the main method differed from the measured phonon-limited resistivities of 10 compounds by a factor of 1.6 on average (7 too low). Studies of one compound can differ by 70%. It differed from 16 less certain values, most of which include defects' resistance, by a factor of 1.9 on average (15 too low)."}, "Hall_coefficient_at_295_K_for_assumed_scattering_1e-10_m3_C": {"r²SCAN": {"equal_mean_free_paths": {"field along a": 43.5, "field along c": -1.06, "mean": 28.6}, "equal_relaxation_times": {"field along a": 120.0, "field along c": 67.4, "mean": 103.0}}, "PBEsol": {"equal_mean_free_paths": {"field along a": 41.9, "field along c": -4.78, "mean": 26.3}, "equal_relaxation_times": {"field along a": 127.0, "field along c": 64.6, "mean": 106.0}}, "LAK": {"equal_mean_free_paths": {"field along a": 48.4, "field along c": 2.41, "mean": 33.1}, "equal_relaxation_times": {"field along a": 129.0, "field along c": 75.8, "mean": 111.0}}, "HSE06": {"equal_mean_free_paths": {"field along a": 53.8, "field along c": 12.2, "mean": 40.0}, "equal_relaxation_times": {"field along a": 135.0, "field along c": 89.2, "mean": 120.0}}}, "its_mean_for_equal_paths": {"sign": "All 4 methods with a value have it positive, though they share that assumption.", "range_across_methods_1e-10_m3_C": 13.7, "as_percent_of_their_mean_size": 43.0}, "from_that_mean": {"r²SCAN": {"sign": "as of holes", "Hall_density_1e22_per_cm3": 0.218, "Hall_density_per_atom": 0.0323, "Hall_mobility_for_each_nm_of_path_cm2_V_s": 3.31}, "PBEsol": {"sign": "as of holes", "Hall_density_1e22_per_cm3": 0.237, "Hall_density_per_atom": 0.0352, "Hall_mobility_for_each_nm_of_path_cm2_V_s": 3.21}, "LAK": {"sign": "as of holes", "Hall_density_1e22_per_cm3": 0.189, "Hall_density_per_atom": 0.028, "Hall_mobility_for_each_nm_of_path_cm2_V_s": 3.57}, "HSE06": {"sign": "as of holes", "Hall_density_1e22_per_cm3": 0.156, "Hall_density_per_atom": 0.0232, "Hall_mobility_for_each_nm_of_path_cm2_V_s": 3.98}}, "by_band_in_r²SCAN_for_equal_paths": {"about": "The bands near the Fermi level, upwards in energy, but for those with next to no part. Two that a screw axis sticks together on a face of the zone count as one.", "bands": [{"percent_of_the_conductivity": 59.6, "part_of_the_mean_Hall_coefficient_1e-10_m3_C": 52.6}, {"percent_of_the_conductivity": 40.4, "part_of_the_mean_Hall_coefficient_1e-10_m3_C": -23.9}]}, "magnetoresistance": {"about": "The rise of the resistivity in a field, in % and to no finer than 0.001, for equal paths. It depends only on the field times the path. A mean is over fields and currents along x, y and z. These values have no lab check.", "transverse_mean": {"r²SCAN": {"100 T nm": 0.97, "1000 T nm": 67.0}, "PBEsol": {"100 T nm": 1.1, "1000 T nm": 69.0}, "LAK": {"100 T nm": 0.98, "1000 T nm": 70.0}, "HSE06": {"100 T nm": 0.95, "1000 T nm": 75.0}}, "longitudinal_mean": {"r²SCAN": {"100 T nm": 0.051, "1000 T nm": 1.4}, "PBEsol": {"100 T nm": 0.13, "1000 T nm": 2.8}, "LAK": {"100 T nm": 0.039, "1000 T nm": 1.1}, "HSE06": {"100 T nm": 0.024, "1000 T nm": 0.71}}, "in_r²SCAN_at_100_T_nm": {"field along x": {"current along x": 0.074, "current along y": 0.78, "current along z": 1.1}, "field along y": {"current along x": 0.78, "current along y": 0.076, "current along z": 1.1}, "field along z": {"current along x": 1.1, "current along y": 1.1, "current along z": 0.003}}}, "Fermi_surface": {"r²SCAN": {"rho_lambda_1e-16_ohm_m2": {"along a": 89.0, "along c": 82.0, "mean": 86.6}, "mean_speed_1e5_m_s": 3.04, "ballistic_conductance_1e15_S_m2": {"(0001)": 0.0832, "(10-10)": 0.0821, "(11-20)": 0.0831, "(10-11)": 0.0893}}, "PBEsol": {"rho_lambda_1e-16_ohm_m2": {"along a": 89.2, "along c": 70.6, "mean": 82.0}, "mean_speed_1e5_m_s": 2.79, "ballistic_conductance_1e15_S_m2": {"(0001)": 0.0947, "(10-10)": 0.0828, "(11-20)": 0.0838, "(10-11)": 0.0955}}, "LAK": {"rho_lambda_1e-16_ohm_m2": {"along a": 93.0, "along c": 91.9, "mean": 92.6}, "mean_speed_1e5_m_s": 3.14, "ballistic_conductance_1e15_S_m2": {"(0001)": 0.0751, "(10-10)": 0.0784, "(11-20)": 0.0793, "(10-11)": 0.0828}}, "HSE06": {"rho_lambda_1e-16_ohm_m2": {"along a": 95.6, "along c": 112.0, "mean": 100.0}, "mean_speed_1e5_m_s": 3.86, "ballistic_conductance_1e15_S_m2": {"(0001)": 0.0646, "(10-10)": 0.0758, "(11-20)": 0.0764, "(10-11)": 0.075}}}, "at_0_K": {"Hall_coefficient_1e-10_m3_C": {"r²SCAN": {"equal_mean_free_paths": {"field along a": 44.3, "field along c": -7.04, "mean": 27.2}, "equal_relaxation_times": {"field along a": 128.0, "field along c": 72.8, "mean": 110.0}}, "PBEsol": {"equal_mean_free_paths": {"field along a": 40.7, "field along c": -13.2, "mean": 22.7}, "equal_relaxation_times": {"field along a": 135.0, "field along c": 71.8, "mean": 114.0}}, "LAK": {"equal_mean_free_paths": {"field along a": 49.5, "field along c": -4.07, "mean": 31.6}, "equal_relaxation_times": {"field along a": 138.0, "field along c": 82.2, "mean": 120.0}}, "HSE06": {"equal_mean_free_paths": {"field along a": 54.6, "field along c": 8.9, "mean": 39.4}, "equal_relaxation_times": {"field along a": 142.0, "field along c": 93.7, "mean": 126.0}}}, "largest_change_of_a_component_with_finer_meshes_and_sheets_in_r²SCAN": {"equal_mean_free_paths": {"1e-10_m3_C": 0.052, "percent_of_the_largest_component": 0.1}, "equal_relaxation_times": {"1e-10_m3_C": 0.093, "percent_of_the_largest_component": 0.1}}}, "copper_calculated_likewise": {"Hall_coefficient_at_295_K_1e-10_m3_C": {"with_the_phonons'_scattering": {"r²SCAN": -0.399, "PBEsol": -0.389, "RPBE": -0.477}, "equal_mean_free_paths": {"r²SCAN": -0.357, "PBEsol": -0.358, "LAK": -0.35, "HSE06": -0.375}, "equal_relaxation_times": {"r²SCAN": -0.452, "PBEsol": -0.453, "LAK": -0.444, "HSE06": -0.472}}, "transverse_magnetoresistance_at_100_T_nm_percent": {"r²SCAN": 0.027, "PBEsol": 0.027, "LAK": 0.027, "HSE06": 0.028}}, "structure_in_r²SCAN": {"conventional_cell": {"lengths_A": [3.2661, 3.2661, 3.2115], "angles_deg": [90.0, 90.0, 120.0]}, "primitive_vectors_A": [[3.2661, 0.0, 0.0], [-1.6331, 2.8285, 0.0], [0.0, 0.0, 3.2115]], "fractional_sites": [["Ti", 0.0, 0.0, 0.0], ["S", 0.3333, 0.6667, 0.5]]}, "notes_on_the_results": {"doubts": ["In HSE06 the program warned of a possible lower state, with a gap or unpaired spins, though true metals can get that warning too. None was searched for.", "For a field along at least one axis, the Hall coefficient's sign depends on the scattering."]}, "run_times": ["r²SCAN relaxation of the crystal, with a search for lower electronic states, in our DFT code (2 atoms): 28 s on 32 vCPUs (Intel Xeon).", "r²SCAN Fermi sheets at 295 K, with their orbits in a magnetic field, in our DFT code (2 atoms): 57 s on 16 vCPUs (Intel Xeon).", "r²SCAN Fermi sheets at 0 K, with their orbits in a magnetic field, in our DFT code, 2 runs (2 atoms): 8 to 9 s each on 16 vCPUs (AMD EPYC, Intel Xeon).", "PBEsol Fermi sheets at 295 K, with their orbits in a magnetic field, in our DFT code (2 atoms): 41 s on 16 vCPUs (Intel Xeon).", "PBEsol Fermi sheets at 0 K, with their orbits in a magnetic field, in our DFT code (2 atoms): 6 s on 16 vCPUs (AMD EPYC).", "LAK Fermi sheets at 295 K, with their orbits in a magnetic field, in our DFT code (2 atoms): 19 s on 16 vCPUs (Intel Xeon).", "LAK Fermi sheets at 0 K, with their orbits in a magnetic field, in our DFT code (2 atoms): 11 s on 16 vCPUs (Intel Xeon).", "HSE06 Fermi sheets at 295 K, with their orbits in a magnetic field, in our DFT code (2 atoms): 22 s on 16 vCPUs (Intel Xeon).", "HSE06 Fermi sheets at 0 K, with their orbits in a magnetic field, in our DFT code (2 atoms): 9 s on 16 vCPUs (AMD EPYC).", "r²SCAN phonons and their Hall coefficient, in our DFT code (2 atoms): 1,437 s on 32 vCPUs (AMD EPYC 9755).", "PBEsol relaxation of the crystal, with a search for lower electronic states, in our DFT code (2 atoms): 24 s on 32 vCPUs (AMD EPYC).", "PBEsol phonons and their Hall coefficient, in our DFT code (2 atoms): 436 s on 32 vCPUs (AMD EPYC).", "RPBE relaxation of the crystal, with a search for lower electronic states, in our DFT code (2 atoms): 24 s on 32 vCPUs (AMD EPYC 9755).", "RPBE phonons and their Hall coefficient, in our DFT code (2 atoms): 213 s on 32 vCPUs (AMD EPYC)."]}